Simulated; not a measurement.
{"defect": "a vacancy of O", "place": "4.0 Å into the amorphous SiO₂ from interface 2, monolayer MoS₂ over amorphous SiO₂", "stack": "amorphous SiO₂ on monolayer MoS₂", "series": ["the O vacancy in a stack of amorphous SiO₂ on monolayer MoS₂, by its depth at interface 2, monolayer MoS₂ over amorphous SiO₂"], "model": "The clean cell has 183 atoms and is 12.7 × 11.0 Å in the plane. It repeats 6 Å of monolayer MoS₂ and 16 Å of amorphous SiO₂, with no vacuum. The periodic stack alternates unstrained monolayer MoS₂ with amorphous SiO₂, whose outermost O atoms are 14 Å apart, across van der Waals gaps. The oxide's faces have 2.9 hydroxyl groups per nm². The oxide was melted and quenched alone, between flat walls, on the learned potential NEP89, and then annealed on the learned potential PET-MAD, while a restraint kept the film from polarising along the normal. This one was chosen from 8 that r²SCAN+rVV10 relaxed, by their energies, gaps, built-in fields and odd coordinations. r²SCAN+rVV10 aged it by keeping whichever of 84 local disturbances lowered it, and relaxed its atoms and its period. It is one model of many possible local structures.", "method": "Plane-wave PAW DFT in our DFT code, with waves that fade out about a cutoff of 510 eV and end at 561, the one k-point (¼, ¼, ¼) and 0.01 eV of Gaussian smearing. The meta-GGA r²SCAN and the screened hybrid HSE06 each relaxed all the atoms, at a fixed lattice. In this stack r²SCAN has rVV10 and HSE06 has D3(BJ), and the others have no dispersion. In the model that corrects for periodic images, the sheet has its bulk crystal's permittivities over one layer's spacing, and a further 0.6 Å of vacuum, with smoothed edges, parts it from the insulator on each side. That width was fitted to the far atoms' potentials in 58 charged states of such stacks with glasses, and in five with h-BN. The learned potential PET-MAD, which knows no charge, relaxed 48 starts near this site and proposed 14 forms. Rough neutral single points, and then the relaxed states' orbitals, suggested which charges could be stable with the Fermi level between about -1.6 and 3.7 eV on HSE06's scale below. No charge past ±4 was tried, nor past ±2 in a cell that differs from the clean one only by an O atom or an added H. r²SCAN relaxed the likeliest forms, and some that were built by rule, with the charge +2, +1 or 0. In each charge that it held, it also relaxed any new form among the lowest two that another learned potential found from those forms and 32 or more distortions. That search had two rounds, whose starts and forms are counted together, repeats included. The second had more and other distortions, and handed up to twice as many forms to r²SCAN. HSE06 relaxed the lowest of them and further starts, with the charge +2, +1 or 0. Each charge's lowest state was then solved again, in every functional, with a free spin and a search for lower electronic states. A charge counts only if it stays at the defect. Its periodic images are removed by this study's own solution of Komsa and Pasquarello's model, with a Gaussian charge and a fitted dipole between layers of calculated permittivity, lined up at the far atoms. As a check, HSE06 relaxed each state again in a cell of twice the area, without that search. A layer's band edges are calculated apart, in the same functional on a k-mesh, and lined up by the potential at its inner atoms. They are the bulk material's, and lack a thin layer's confinement, though a monolayer's are those of the lone sheet. A crystal's have r²SCAN's shift from spin–orbit coupling, which nothing else has, and a glass's lie in the tails of its bands. No energy has vibrations or temperature.", "known_errors": "Against 10 measured levels of dangling bonds at Si and SiC under SiO₂, HSE06 was 0.58 eV off on average (28% of the gap). That failed our check, as it did no better between like cases than predicting no change. On Si its +1/0 levels were on average 0.31 eV too low (28%), and its 0/−1 levels 0.13 eV too high (12%). On SiC those of a C adatom over a second-layer C, which may not be the measured centre, were 2.01 eV too high (62%). Against 46 measured levels of main-group defects in bulk crystals, placed in the middle of such stacks' channels, HSE06 gave a value for 43, and was 0.13 eV off on average (7% of the gap). That missed our marks, but beat predicting no change between like cases. Against 24 measured levels of transition metals placed likewise, HSE06 was 0.18 eV off on average (13% of the gap). That passed our check. Against 9 measured levels in insulators, which are less surely assigned, HSE06 gave a value for 7, and was 0.54 eV off on average (8% of the insulator's calculated gap), mostly too low. That missed our marks, but beat predicting no change between like cases. Against 36 measured valence offsets at insulators, HSE06 was 0.73 eV off on average (36% of their size), mostly too low. That missed our marks, but beat predicting no change between like cases. HSE06's isotropic hyperfine couplings were a median of 22% from 9 measured ones. That missed our marks, but beat predicting no change between like cases. This stack's HSE06 barrier for holes from MoS₂ into amorphous SiO₂, as a mean over its interfaces, is 1.17 eV (30%) under one laboratory's measurement. A 4×4 k-mesh moved r²SCAN's formation energies of seven defects by up to 0.03 eV (about 1%) in a stack on Si that is 12 Å wide, and a Si vacancy's by 0.18 eV (about 5%) in one of 11 Å. The search for forms had one round unless the method says two, and it can miss a lower one, above all in a glass. After one round, a harder search put some charge over 0.1 eV lower in r²SCAN in 18 of 70 random defects, by 0.55 eV on average (19% of those formation energies) and up to 1.3. After two, a third round did so in 8 of 50 others, by 0.47 eV on average (23% of those formation energies) and up to 1.0. A state with fewer than two unpaired electrons had our DFT code's light search for lower electronic states, and its standard one lowered none of 180 such states. In 139 defects, VASP's r²SCAN levels on the same structures differed by 0.02 eV on average (0.8% of the first layer's HSE06 gap).", "notes": ["The defect may have further levels in its own layer's wider gap, since a charge whose orbital lies in the bands of monolayer MoS₂ can't be kept on it here.", "At a level outside the gap of monolayer MoS₂, one of the two charges would in time give its carrier to those bands. It stays at the defect here, since this thin cell's gap is wider or its own atoms hold it."], "conventions": "Edges, levels and orbitals count from each functional's own valence edge of monolayer MoS₂, where that layer comes nearest to the defect. A formation energy has the Fermi level there, and exchanges atoms with O₂ molecules. Atoms keep their numbers in the clean stack. The near atoms' places count from the defect's centre, with z across the layers. Each is at its periodic image nearest that, so a bond may cross the cell's edge. An IAO charge is an atom's charge in our DFT code's intrinsic atomic orbitals. A distortion leaves out any shift of the whole sheet against the film.", "the_site_in_the_clean_stack_in_HSE06": {"atoms": [{"atom": "O150", "bonds_angstrom": ["Si 1.610", "Si 1.622"], "bond_angles_degrees": [143.5], "iao_charge": -0.9}], "distances_between_its_neighbours_angstrom": [3.07]}, "band_edges_eV": {"HSE06": {"monolayer MoS₂": {"valence": 0.0, "conduction": 2.12}, "amorphous SiO₂": {"valence": -2.75, "conduction": 4.72}}, "HISS": {"monolayer MoS₂": {"valence": 0.0, "conduction": 2.14}, "amorphous SiO₂": {"valence": -3.38, "conduction": 5.16}}, "TASK": {"monolayer MoS₂": {"valence": 0.0, "conduction": 1.76}, "amorphous SiO₂": {"valence": -2.37, "conduction": 6.12}}, "r²SCAN": {"monolayer MoS₂": {"valence": 0.0, "conduction": 1.73}, "amorphous SiO₂": {"valence": -2.12, "conduction": 4.12}}}, "lowest held charges as the Fermi level rises through the gap of monolayer MoS₂": {"HSE06": ["0"], "HISS": ["0"], "TASK": ["0"], "r²SCAN": ["0"]}, "charge_transition_levels": [{"charges": "+2/+1", "eV": {"HSE06": -0.14, "HISS": -0.11, "TASK": -0.53, "r²SCAN": -0.49}, "against monolayer MoS₂": {"under the valence edge": ["HSE06", "HISS", "TASK", "r²SCAN"]}, "in_HSE06": {"both_charges_can_be_the_lowest": false, "note": "The two charges differ in their bonds, so the distortion and any relaxation energy include that rebonding, which may have a barrier.", "from the edges of monolayer MoS₂, eV": {"over_valence": -0.14, "under_conduction": 2.26}, "from the edges of amorphous SiO₂, eV": {"over_valence": 2.61, "under_conduction": 4.86}, "eV in a cell of twice the area": 0.02}}, {"charges": "+2/0", "eV": {"HSE06": -0.35, "HISS": -0.27, "TASK": -0.56, "r²SCAN": -0.61}, "against monolayer MoS₂": {"under the valence edge": ["HSE06", "HISS", "TASK", "r²SCAN"]}, "in_HSE06": {"both_charges_can_be_the_lowest": true, "note": "The two charges differ in their bonds, so the distortion and any relaxation energy include that rebonding, which may have a barrier.", "from the edges of monolayer MoS₂, eV": {"over_valence": -0.35, "under_conduction": 2.47}, "from the edges of amorphous SiO₂, eV": {"over_valence": 2.41, "under_conduction": 5.07}, "eV in a cell of twice the area": -0.3}}, {"charges": "+1/0", "eV": {"HSE06": -0.55, "HISS": -0.42, "TASK": -0.59, "r²SCAN": -0.74}, "against monolayer MoS₂": {"under the valence edge": ["HSE06", "HISS", "TASK", "r²SCAN"]}, "in_HSE06": {"both_charges_can_be_the_lowest": false, "mass_weighted_distortion_angstrom_root_u": 15.4, "note": "The two charges differ in their bonds, so the distortion and any relaxation energy include that rebonding, which may have a barrier.", "from the edges of monolayer MoS₂, eV": {"over_valence": -0.55, "under_conduction": 2.67}, "from the edges of amorphous SiO₂, eV": {"over_valence": 2.2, "under_conduction": 5.27}, "eV in a cell of twice the area": -0.63}}], "U = E(q+1) + E(q−1) − 2E(q), in eV, by q": {"+1": {"HSE06": -0.41, "HISS": -0.31, "TASK": -0.06, "r²SCAN": -0.25}}, "charge_states": [{"charge": "+2", "formation_energy_eV": {"HSE06": 6.45, "HISS": 6.57, "r²SCAN": 7.12}, "in_HSE06": {"net_spin_moment_mu_B": 0, "atoms": [{"atom": "Si81", "bonds_angstrom": {"O164": 1.567, "O135": 1.607, "O114": 1.626, "O153": 1.812}, "bond_angles_degrees": [87.0, 88.4, 112.7, 117.3, 118.1, 121.4], "iao_charge": 1.85, "iao_charge_in_the_clean_stack": 1.83}, {"atom": "Si79", "bonds_angstrom": {"O157": 1.563, "O174": 1.58, "O139": 1.633, "O131": 1.736}, "bond_angles_degrees": [87.4, 104.0, 112.0, 113.8, 117.3, 118.0], "iao_charge": 1.86, "iao_charge_in_the_clean_stack": 1.85}], "distances_across_the_defect_angstrom": {"Si81–Si79": 4.74}, "new_bonds_angstrom": {"Si79–O131": 1.74, "Si81–O153": 1.81}, "largest_move_of_a_host_atom_angstrom": {"within 5 Å": 0.98, "beyond": 1.73}, "included_correction_for_periodic_images_eV": 0.88, "near_atoms_angstrom": {"O174": [-0.03, -1.82, -1.5], "Si81": [2.1, 1.14, -0.47], "Si79": [-1.26, -2.21, -0.59], "O114": [1.32, 1.56, -1.84], "O164": [2.71, -0.29, -0.38], "O135": [1.83, 1.92, 0.91], "O139": [-0.95, -2.57, 0.97], "O157": [-2.55, -1.39, -0.91], "O110": [-3.02, 0.97, 0.07], "Si61": [1.08, -2.39, -2.55], "O122": [-1.98, 2.54, -1.82], "Si85": [-3.74, -0.39, -0.44], "O107": [2.46, -2.5, -1.74], "Si88": [3.55, -1.45, -1.22], "O153": [3.32, 2.41, -0.89], "O131": [-1.47, -3.91, -0.86], "Si89": [2.58, 2.41, -2.49], "Si86": [2.96, 3.11, 0.64], "Si58": [-0.85, -4.2, 0.77]}}, "change of HSE06's formation energy in a cell of twice the area, eV": -0.08}, {"charge": "+1", "formation_energy_eV": {"HSE06": 6.31, "HISS": 6.45, "r²SCAN": 6.64}, "in_HSE06": {"net_spin_moment_mu_B": 1, "atoms": [{"atom": "Si81", "bonds_angstrom": {"O135": 1.627, "O164": 1.633, "O114": 1.648}, "bond_angles_degrees": [105.3, 107.5, 109.6], "iao_charge": 1.4, "iao_charge_in_the_clean_stack": 1.83}, {"atom": "Si79", "bonds_angstrom": {"O157": 1.561, "O174": 1.576, "O139": 1.629, "O131": 1.737}, "bond_angles_degrees": [87.4, 104.0, 108.8, 114.9, 118.0, 118.1], "iao_charge": 1.86, "iao_charge_in_the_clean_stack": 1.85}], "distances_across_the_defect_angstrom": {"Si81–Si79": 4.2}, "new_bonds_angstrom": {"Si79–O131": 1.74}, "largest_move_of_a_host_atom_angstrom": {"within 5 Å": 1.02, "beyond": 1.29}, "hirshfeld_spins": {"Si81": 0.71}, "hyperfine_couplings_MHz": [{"atom": "Si81", "isotope": "Si-29", "isotropic": -1206.4, "principal_values": [-1327.1, -1146.2, -1146.0]}, {"atom": "O114", "isotope": "O-17", "isotropic": -90.5, "principal_values": [-105.2, -83.8, -82.6]}, {"atom": "O135", "isotope": "O-17", "isotropic": -84.9, "principal_values": [-100.4, -77.7, -76.7]}, {"atom": "O164", "isotope": "O-17", "isotropic": -72.8, "principal_values": [-93.7, -62.9, -61.8]}], "localised_orbitals": [{"eV": -1.03, "spin": "up", "filling": 1.0, "share_on_the_near_atoms": 0.94, "largest_shares": {"Si81": 0.65}}, {"eV": 2.44, "spin": "down", "filling": 0.0, "share_on_the_near_atoms": 0.9, "largest_shares": {"Si81": 0.58}}], "included_correction_for_periodic_images_eV": 0.21, "near_atoms_angstrom": {"Si81": [1.56, 0.9, -0.25], "O174": [-0.06, -1.85, -1.58], "Si79": [-1.18, -2.27, -0.55], "O164": [2.74, -0.21, -0.47], "O114": [1.42, 1.83, -1.61], "O135": [2.1, 1.87, 0.94], "O139": [-0.71, -2.73, 0.94], "O157": [-2.53, -1.49, -0.69], "O110": [-2.89, 0.95, 0.05], "Si61": [1.09, -2.4, -2.58], "O122": [-1.93, 2.59, -1.84], "Si85": [-3.68, -0.38, -0.44], "O107": [2.45, -2.49, -1.74], "Si88": [3.52, -1.39, -1.23], "O131": [-1.46, -3.94, -0.89], "Si89": [2.7, 2.67, -2.16], "Si58": [-0.74, -4.35, 0.67], "Si86": [3.16, 3.09, 0.76]}}, "change of HSE06's formation energy in a cell of twice the area, eV": 0.08, "higher_forms_without_the_electronic_search": {"r²SCAN": [{"eV_higher": 0.05, "net_spin_moment_mu_B": 1, "new_bonds_angstrom": {"Si79–O131": 1.74}}]}}, {"charge": "0", "formation_energy_eV": {"HSE06": 5.75, "HISS": 6.03, "r²SCAN": 5.9}, "in_HSE06": {"net_spin_moment_mu_B": 0, "atoms": [{"atom": "Si81", "bonds_angstrom": {"O135": 1.636, "O164": 1.647, "O114": 1.661, "Si79": 2.432}, "bond_angles_degrees": [101.5, 104.5, 105.4, 106.5, 114.8, 122.6], "iao_charge": 1.36, "iao_charge_in_the_clean_stack": 1.83}, {"atom": "Si79", "bonds_angstrom": {"O157": 1.608, "O174": 1.612, "O139": 1.648, "Si81": 2.432}, "bond_angles_degrees": [97.8, 103.6, 106.0, 107.5, 115.3, 123.8], "iao_charge": 1.43, "iao_charge_in_the_clean_stack": 1.85}], "distances_across_the_defect_angstrom": {"Si81–Si79": 2.43}, "new_bonds_angstrom": {"Si79–Si81": 2.43}, "largest_move_of_a_host_atom_angstrom": {"within 5 Å": 0.83, "beyond": 0.37}, "localised_orbitals": [{"eV": -2.14, "spin": "both", "filling": 1.0, "share_on_the_near_atoms": 0.68, "largest_shares": {"Si81": 0.17, "Si79": 0.15, "O174": 0.09, "O164": 0.07}}], "included_correction_for_periodic_images_eV": 0.0, "near_atoms_angstrom": {"Si81": [1.16, 0.53, -0.42], "Si79": [-0.52, -1.22, -0.37], "O135": [1.35, 1.61, 0.79], "O157": [-2.01, -0.76, -0.78], "O139": [-0.67, -2.32, 0.85], "O114": [1.17, 1.45, -1.8], "O164": [2.55, -0.35, -0.48], "O174": [0.03, -2.09, -1.61], "O110": [-2.9, 1.45, 0.21], "Si85": [-3.36, 0.01, -0.39], "Si86": [2.46, 2.83, 0.8], "Si61": [1.1, -2.53, -2.68], "O122": [-1.92, 2.88, -1.83], "Si88": [3.47, -1.47, -1.2], "Si89": [2.46, 2.39, -2.16], "Si58": [-0.85, -3.93, 0.57], "O107": [2.57, -2.51, -2.04]}}, "change of HSE06's formation energy in a cell of twice the area, eV": 0.01}], "to_add_to_HSE06's_formation_energies_eV": {"with O from amorphous SiO₂ that is in equilibrium with the element Si": -4.3}, "agreement_of_the_functionals": {"formation_energies_of_one_sign": "3 of 3"}, "run_times": ["r²SCAN relaxation in our DFT code, 12 runs (182 to 183 atoms): 63 to 594 s each on 16 vCPUs (AMD EPYC, Intel Xeon).", "search of the defect's forms with the learned potential PET-MAD, 2 runs (182 atoms): 197 to 203 s each on 16 vCPUs (AMD EPYC, Intel Xeon).", "r²SCAN single point with a search for lower states in our DFT code, 4 runs (182 to 183 atoms): 108 to 265 s each on 16 vCPUs (AMD EPYC).", "r²SCAN rough single points on the proposed forms in our DFT code, 4 runs (182 atoms): 54 to 146 s each on 16 vCPUs (AMD EPYC, AMD EPYC 9755, Intel Xeon).", "relaxations with a learned potential, and not DFT, 6 runs (182 atoms): 3 to 11 s each on one shared H100.", "r²SCAN relaxation in our DFT code, 4 runs (182 to 183 atoms): 14 to 22 s each on one H100.", "HSE06 relaxation in our DFT code (183 atoms): 453 s on 16 vCPUs (AMD EPYC).", "HSE06 single point with a search for lower states in our DFT code (183 atoms): 909 s on 16 vCPUs (AMD EPYC).", "HSE06 relaxation in our DFT code, 6 runs (182 to 365 atoms): 19 to 99 s each on one H100.", "HSE06 single point with a search for lower states in our DFT code, 3 runs (182 atoms): 31 to 39 s each on one H100.", "HISS single point with a search for lower states in our DFT code, 3 runs (182 atoms): 49 to 57 s each on one H100.", "HISS single point with a search for lower states in our DFT code (183 atoms): 1,029 s on 16 vCPUs (AMD EPYC).", "TASK single point with a search for lower states in our DFT code, 3 runs (182 atoms): 13 to 18 s each on one H100.", "TASK single point with a search for lower states in our DFT code (183 atoms): 193 s on 16 vCPUs (AMD EPYC).", "HSE06 relaxation in our DFT code (366 atoms): 61 s on one H200."]}